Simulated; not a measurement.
{"formula": "Y2Mo3O12", "space_group": "P-42_1m", "property": "orbital make-up of the electronic states", "method": {"name": "r²SCAN, with Löwdin's projections of the states", "program": "our DFT code", "known_error": "In our tests on 61 crystals, our DFT code and VASP agreed within 0.05 eV on a centre and 1 point on a share nine times in ten, but another choice of orbitals often changes a share by 10 to 60% of itself, and typically moves a centre by 0.1 eV, or by 0.3 for an early metal's d and 0.7 for a metal's p."}, "notes": ["Our DFT code projects the states on free atoms' orbitals, made orthogonal by Löwdin's method, and our own script averages over energy, so counts and shares are approximate.", "A shell's centre is the mean energy of the middle 80% of its filled states, over all its element's atoms, and its marks are the means around their 10% and 90% points. Its count includes its share of the bonds, so a formally empty shell has one too.", "What a shell has below the lowest energy that is counted, as in the 2s bands of N, O and F, is left out, so its count can be short.", "Energies are from the valence-band top, and states are counted down to −12 eV. A shell may have gaps between its marks, so its centre is a mean and needn't be a level. Weight in a distant band can pull a mark far out, and the centre too.", "The shares of the highest filled and the lowest empty state are means over any states that are degenerate with them. Those within 0.3 eV can differ, since a flatter band nearby can outweigh that state.", "The rest of the states lies in shells that aren't named, such as most elements' outer s, or in no orbital, as between the atoms. Most metals' empty p shells aren't projected on, so their neighbours' counts and shares take in part of that weight.", "The d shell of Y is wide enough to take in part of the neighbours' states, so its weight in the filled states can be too high.", "The remaining notes are on the crystal's structure and ground state.", "A real form can lie above another if it is made at high pressure or temperature. DFT can also misrank two forms, as r²SCAN puts rutile above anatase, and hcp Co above bcc.", "In a wide-gap oxide of Ti, V, Nb, Ta, Mo or W, the gap in r²SCAN is typically 0 to 15% below the measured edge of absorption, by our tests."], "caution": "The crystal's structure or ground state is in some doubt; see the notes after the results.", "structure": {"cell": {"a": 7.366, "c": 10.569}, "sites": [["Y", "4e", 0.1865, 0.6865, 0.2615], ["Mo", "2a", 0, 0, 0], ["Mo", "4e", 0.2069, 0.7069, 0.6444], ["O", "4e", 0.1946, 0.6946, 0.4789], ["O", "4e", 0.3734, 0.8734, 0.6904], ["O", "8f", 0.0045, 0.225, 0.704], ["O", "8f", 0.0407, 0.8095, 0.0967]], "relaxed_in": "r²SCAN", "starting_structure": "a calculated one from the Materials Project"}, "values": {"filled_shells": {"Y 4d": {"electrons_per_atom": 1.1, "centre_eV": -2.75, "lower_mark_eV": -4.2, "upper_mark_eV": -1.0}, "Mo 4d": {"electrons_per_atom": 3.4, "centre_eV": -3.56, "lower_mark_eV": -4.2, "upper_mark_eV": -2.6}, "O 2p": {"electrons_per_atom": 4.8, "centre_eV": -1.86, "lower_mark_eV": -4.0, "upper_mark_eV": -0.3}}, "shares_within_0.3_eV_of_the_valence_band_top_percent": {"O 2p": 97, "Y 4d": 1, "Mo 4d": 1, "the rest": 2}, "shares_within_0.3_eV_of_the_conduction_band_bottom_percent": {"Mo 4d": 52, "O 2p": 27, "Y 4d": 17, "the rest": 4}, "shares_of_the_highest_filled_state_percent": {"O 2p": 98, "the rest": 2}, "shares_of_the_lowest_empty_state_percent": {"Mo 4d": 53, "O 2p": 21, "Y 4d": 21, "the rest": 4}}, "ground_state": {"method": "r²SCAN", "program": "our DFT code", "energy_above_hull_meV_per_atom": 8, "magnetic_order": "none"}, "notes_on_the_results": {"notes": ["The remaining notes are on the crystal's structure and ground state.", "The crystal lies 8 meV per atom above another structure of this formula, one built by analogy with a form of Sm₂Mo₃O₁₂, in space group C2/c."]}, "run_times": {"this_property": ["Our DFT code, r²SCAN single point with density of states (34 atoms, 48 k-points, 384-point k-mesh for the density of states): 1.7 min on 16 vCPUs (AMD EPYC)."]}}